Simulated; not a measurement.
{"formula": "Mn3FeSi4", "space_group": "R3", "property": "surface energy and work function", "of": {"face": "(0 1 -1 2)", "terminations": ["half a plane of Si, with MnSi at 0.61 Å and Mn at 1.32 Å beneath it as cut", "half a plane of Si, with Si at 0.36 Å, MnSi at 0.99 Å and Fe at 1.71 Å beneath it as cut"]}, "method": {"name": "r²SCAN on a slab", "program": "dft", "known_error": "In our r²SCAN tests on four faces of Fe and Ni, work functions were 0.25 to 1.0 eV too low, and Fe's mean surface energy matched measurement; other magnets' are untested."}, "notes": ["Those differ slightly, which adds to the error of any difference between the runs, and can by itself fail a check.", "The slab was started in the crystal's magnetic order, and no other was tried at the face.", "The surface stress is rough: in our test on one face of a metal, it went from 0.8 to 1.9 N/m with the mesh and the thickness.", "The moments are sizes, for each element's outermost atoms, however deep those lie. Each is within a sphere whose radius is about 0.4 of its atom's shortest bond, so a change in that bond at the face changes the value by that alone.", "The cut leaves half of one plane on each side, and a face that ends in a whole plane can have very different values.", "The cut breaks 25.8 Mn–Si (2.32 to 2.52 Å), 10.3 Fe–Si (2.25 to 2.51 Å), 6.9 Mn–Fe (2.77 to 2.81 Å) and 6.9 Mn–Mn (2.77 Å) bonds per nm², for the two new faces together.", "The slab's two sides differ, so its energy and stress are their means, and any pair of numbers is in the order of the terminations.", "The slab is bare and stoichiometric. A learned potential (PET-OMat) chose its cut and starting positions, from which r²SCAN relaxed it, with its middle held. A reconstruction may have been missed, and no other thickness was tried.", "The remaining notes are on the crystal's structure and ground state.", "r²SCAN puts the magnetic metals Cr, Fe and Co too low in energy beside many of their compounds, so one that has been made can seem unstable, most of all where that element is among its competing phases.", "r²SCAN can give a metal moments that are too large, or that the real one lacks, and can choose the wrong order."], "structure": {"cell": {"a": 6.421, "c": 7.794}, "sites": [["Mn", "9b", 0.0199, 0.7624, 0], ["Fe", "3a", 0, 0, 0.5158], ["Si", "3a", 0, 0, 0.2274], ["Si", "9b", 0.106, 0.3984, 0.4295]], "relaxed_in": "r²SCAN", "starting_structure": "a calculated one from the Open Quantum Materials Database", "slab": {"atoms": 64, "thickness_A": 12.8, "surface_cell": {"a": 7.86, "b": 7.86, "gamma": 70.4}}}, "values": {"mean_surface_energy_J_per_m2": 1.94, "work_function_eV": [4.44, 4.77], "mean_tensile_surface_stress_averaged_over_directions_N_per_m": 0.9, "outer_atoms_move_out_from_slab_middle_A": [{"Si": -0.07}, {"Si": -0.15}], "moment_within_spheres_of_topmost_atoms_μB": [{"Mn": 3.54, "Fe": {"least": 1.66, "greatest": 2.24}}, {"Mn": 2.72, "Fe": 1.89}], "their_moment_within_spheres_in_the_crystal_μB": [{"Mn": 2.11, "Fe": 1.57}, {"Mn": 2.11, "Fe": 1.57}]}, "ground_state": {"method": "r²SCAN", "program": "dft", "energy_above_hull_meV_per_atom": 21, "magnetic_order": "ferromagnetic"}, "notes_on_the_results": {"notes": ["Another cut of this face gives 1.86 J/m², as the mean of its two sides."]}, "run_times": {"this_property": ["The learned potential PET-OMat, first guess at the structure, which DFT may not use (8 atoms): 11 s on 4 vCPUs (AMD EPYC).", "The learned potential PET-OMat, screening and relaxations of candidate slabs, 3 runs (at most 96 atoms): from 58 s (1 face) to 2.6 min (12 faces) on 16 vCPUs, summing to 5.4 min.", "r²SCAN relaxation in a fixed cell (24 atoms, 64 k-points, spin-polarised, cell with vacuum, 6 steps): 8 s on one H100 GPU.", "r²SCAN relaxation in a fixed cell, 2 runs (spin-polarised, cell with vacuum, 6 steps): 84 s (24 atoms, 64 k-points) and 3.7 min (32 atoms, 48 k-points) on 16 vCPUs (AMD EPYC).", "r²SCAN single point, 2 runs (24 atoms, 144 k-points, spin-polarised, cell with vacuum): 21 to 22 s each on one H100 GPU.", "r²SCAN single point (32 atoms, 108 k-points, spin-polarised, cell with vacuum): 6.2 min on 16 vCPUs (AMD EPYC).", "r²SCAN single point (8 atoms, 2,160 k-points, spin-polarised): 6 s on one H100 GPU.", "r²SCAN single point, 2 runs (8 atoms, 2,268 k-points, spin-polarised): 69 s to 1.7 min each on 16 vCPUs (AMD EPYC).", "r²SCAN relaxation in a fixed cell, 3 runs (spin-polarised, cell with vacuum, 7 steps): from 3.2 min (32 atoms, 48 k-points) to 5.3 min (64 atoms, 25 k-points) on 16 vCPUs (AMD EPYC), summing to 13 min.", "r²SCAN single point, 5 runs (spin-polarised): from 2.4 min (16 atoms, 1,260 k-points) to 6.6 min (64 atoms, 60 k-points, cell with vacuum) on 16 vCPUs (AMD EPYC), summing to 20 min.", "Together these used 14 vCPU-hours and 57 s of an H100.", "These runs were for 6 cuts of its faces together."]}}